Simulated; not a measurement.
{"formula": "Hg3CdTe4", "space_group": "P-43m", "property": "Bader charges", "method": {"name": "r²SCAN+rVV10, with Bader's analysis of the density", "program": "our DFT code", "known_error": "In our tests on over 100 crystals, our DFT code's and VASP's mean charges of an element differed by 0.01 e in the median, and by about 0.3 e at most, in perchlorates, where our DFT code's match a calculation with all the electrons."}, "notes": ["A Bader charge is not an oxidation state: in a salt it's usually smaller, and in an alloy it also counts how the atoms share the space.", "Our own script averages the atoms' charges, and gives any maximum of the density on a bond between two like atoms of a non-metal or metalloid to those atoms.", "Electrons between the atoms, as in an electride, count as an atom's unless the density has a maximum there.", "The values leave out spin–orbit coupling."], "caution": "The crystal's structure or ground state is in some doubt; see the notes after the results.", "structure": {"cell": {"a": 6.525}, "sites": [["Hg", "3c", 0, 0.5, 0.5], ["Cd", "1a", 0, 0, 0], ["Te", "4e", 0.2496, 0.2496, 0.2496]], "relaxed_in": "r²SCAN+rVV10", "starting_structure": "a calculated one from the Materials Project"}, "values": {"mean_charges_e": {"Hg": 0.17, "Cd": 0.59, "Te": -0.28}, "mean_basin_volumes_Å3": {"Hg": 29.9, "Cd": 24.9, "Te": 40.8}}, "ground_state": {"method": "r²SCAN+rVV10", "program": "our DFT code", "energy_above_hull_meV_per_atom": 4, "magnetic_order": "none"}, "notes_on_the_results": {"notes": ["The remaining notes are on the crystal's structure and ground state.", "The ground state's bands, in r²SCAN+rVV10, touch or overlap only slightly, and that functional can close a real gap."]}, "run_times": {"this_property": ["Our DFT code, r²SCAN+rVV10 single point with Bader charges (8 atoms, 500 k-points): 28 s on 4 vCPUs (AMD EPYC)."]}}